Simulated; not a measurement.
{"formula": "KBiF6", "space_group": "Ia-3", "property": "elastic stiffness", "method": {"name": "r²SCAN, from the stresses under strains of about 1% with the atoms relaxed, at 0 K", "program": "dft", "known_error": "In our tests of r²SCAN on semiconductors and insulators without moments, the bulk modulus was typically 6% from the measured one (167 crystals), and the shear modulus 4%, mostly too high (57)."}, "notes": ["The constants are the independent ones, in Voigt's notation.", "The first three moduli are a polycrystal's, as Hill's means of Reuss's and Voigt's bounds, and they give the sound speeds and the Debye temperature. The hydrostatic bulk modulus is a single crystal's, in the limit of zero pressure. The minimum conductivity is Cahill's estimate of what vibrations alone would carry in the same solid fully disordered, at high temperature, and isn't the crystal's.", "An elastically stable crystal can still have unstable vibrations.", "The values leave out spin–orbit coupling.", "The remaining notes are on the crystal's structure and ground state.", "The gap of a halide in r²SCAN is typically 25 to 35% too narrow, by our tests."], "structure": {"cell": {"a": 10.32}, "sites": [["K", "8a", 0, 0, 0], ["Bi", "8b", 0.25, 0.25, 0.25], ["F", "48e", 0.1014, 0.14, 0.3093]], "relaxed_in": "r²SCAN", "starting_structure": "a calculated one from the Materials Project"}, "values": {"bulk_modulus_GPa": 17.8, "shear_modulus_GPa": 7.8, "young_modulus_GPa": 20.4, "poisson_ratio": 0.31, "elastically_stable": true, "elastic_constants_GPa": {"C11": 23.6, "C12": 14.9, "C44": 11.5}, "density_g_per_cm3": 4.38, "hydrostatic_bulk_modulus_GPa": 17.8, "bulk_modulus_bounds_GPa": [17.8, 17.8], "shear_modulus_bounds_GPa": [6.9, 8.6], "universal_anisotropy_index": 1.3, "bulk_over_shear_modulus": 2.29, "young_moduli_along_x_y_z_GPa": [12.1, 12.1, 12.1], "linear_compressibilities_along_x_y_z_per_TPa": [18.7, 18.7, 18.7], "longitudinal_sound_speed_km_per_s": 2.54, "transverse_sound_speed_km_per_s": 1.33, "mean_sound_speed_km_per_s": 1.49, "debye_temperature_K": 172, "minimum_lattice_thermal_conductivity_W_per_m_K": 0.43}, "ground_state": {"method": "r²SCAN", "program": "dft", "energy_above_hull_meV_per_atom": 0, "magnetic_order": "none"}, "run_times": {"this_property": ["r²SCAN relaxation in a fixed cell for the elastic constants, 3 runs (32 atoms, 32 k-points): from 9 s (1 step) to 29 s (4 steps) on 16 vCPUs (AMD EPYC), summing to 66 s."]}}